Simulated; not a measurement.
{"formula": "SrLaCuOsO6", "space_group": "P1", "property": "magnetic ground state among collinear orders", "method": {"name": "r²SCAN", "program": "dft", "known_error": "On insulators without a U in our tests, it told rightly whether a magnet has a net moment or is an antiferromagnet in 124 of 135, missed measured ordered moments by 0.4 μB on average, and gave an order to 9 of 22 that really have none. Its competing phases and elements may have used any of our builds. Put on one zero, their energies agreed within 0.13 meV per atom in nine of ten, but about one magnetic run in fifty ended in another state."}, "notes": ["The moments are spins alone, and a site's is that within a sphere whose radius is about 0.4 of its atom's shortest bond. That holds only a third to three quarters of a 4d or 5d ion's spin.", "A label such as O6 counts that element's sites, in the structure's order.", "The values with spin–orbit coupling rest on a further run, with no atom moved and the spins started along c. All the others leave it out.", "r²SCAN binds monovalent Cu in oxides too weakly against divalent Cu and the metal, by about 0.1 eV for each Cu atom in our test against measurement. So it makes Cu₂O unstable against CuO and Cu, though the real one is stable.", "The magnetic orders were compared without spin–orbit coupling, which is strong on Os, and can change which is lowest."], "caution": "Some of these results are doubtful; see the notes after them.", "values": {"magnetic_order": "antiferromagnetic", "kind_of_order_is_decided_in_this_method": true, "net_moment_μB_per_formula_unit": 0.0, "site_moments_μB": {"Cu": [0.61, -0.61], "Os": [1.26, -1.26], "O6": [0.13, -0.13], "O3": [0.11, -0.11], "O4": [0.16, -0.16], "O2": [0.19, -0.19], "O5": [0.05, -0.05], "O1": [0.03, -0.03]}, "with_spin_orbit": {"sizes_of_spin_moments_μB": {"Cu": 0.61, "Os": 1.21, "O": {"from": 0.03, "to": 0.18}}}, "without_it_on_the_same_k_points": {"sizes_of_spin_moments_μB": {"Cu": 0.61, "Os": 1.26, "O": {"from": 0.03, "to": 0.19}}}, "list_of_orders": [{"order": "spins opposed in all of the Cu–Os pairs at 3.81 Å and none at 4.24 Å", "energy_meV_per_magnetic_atom": -7.5}, {"order": "Cu opposed to Os (spins opposed in all of the Cu–Os pairs at 3.81 Å and all at 4.24 Å)", "energy_meV_per_magnetic_atom": 0}, {"order": "spins opposed in half of the Cu–Os pairs at 3.81 Å and none at 4.24 Å", "energy_meV_per_magnetic_atom": 14.1}, {"order": "the ground state's order (spins opposed in half of the Cu–Os pairs at 3.81 Å and half at 4.24 Å)", "energy_meV_per_magnetic_atom": 15.5}]}, "structure": {"cell": {"a": 5.41, "b": 5.438, "c": 5.641, "alpha": 118.08, "beta": 117.85, "gamma": 90.01}, "sites": [["Sr", "1a", 0, 0, 0], ["La", "1a", 0.5119, 0.5096, 0.0255], ["Cu", "1a", 0.7586, 0.2492, 0.5117], ["Os", "1a", 0.2518, 0.7484, 0.5107], ["O", "1a", 0.0989, 0.0922, 0.6031], ["O", "1a", 0.4286, 0.4313, 0.4505], ["O", "1a", 0.5046, 0.9285, 0.9716], ["O", "1a", 0.5482, 0.9507, 0.5069], ["O", "1a", 0.9375, 0.5459, 0.4904], ["O", "1a", 0.9899, 0.5619, 0.0523]], "relaxed_in": "r²SCAN", "starting_structure": "a calculated one from the Open Quantum Materials Database"}, "ground_state": {"method": "r²SCAN", "program": "dft", "energy_above_hull_meV_per_atom": 16}, "notes_on_the_results": {"notes": ["By their coarse meshes of k-points, the list's energies can be several meV off.", "The crystal's relaxation began in space group I-4 with 10 atoms in the primitive cell, and didn't keep that symmetry.", "Spins are opposed in all of the Cu–Os pairs at 3.81 Å and in none at 3.86 Å. The spins form (100) layers 2.3 Å apart, two up and two down. The pairs that O bridges at over 140° are Cu–O–Os at 3.81 Å (148 to 153°), all opposed; Cu–O–Os at 3.86 Å (156 to 159°), all parallel; and Cu–O–Os at 4.22 Å (164°), half opposed.", "This is the lowest state found from nine collinear starts. The list's distances and energies, per Cu or Os atom, are from rougher runs with fewer k-points, on the structure to which parallel spins first relaxed. With the two compared states relaxed and with the full k-points, this state lies 2.8 meV per Cu or Os atom below the state that parallel spins led to. The order that is lowest in the list ends 7.7 meV per Cu or Os atom above this one. It seems to lack the change of structure that this one has. So that difference may be no coupling of the spins, and the pattern of the opposed spins is in doubt. Some spins of a parallel start turned over by themselves, so there is no relaxed parallel state to compare with. The list leaves out further states, from +15.6 up.", "This order ends lower than in the list, after a relaxation that strains the crystal by up to 1.3% and shifts atoms by up to 0.38 Å.", "The state that parallel spins led to gains 12.5 meV per Cu or Os atom by a distortion that changes the crystal's symmetry, to which an opposed order led, and the comparison allows for that.", "Without a U, the gap in r²SCAN of a compound with moments on an open d shell can be several times too narrow."]}}